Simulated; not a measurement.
{"formula": "FeHfSbO6", "space_group": "P4_2nm", "property": "phonon spectrum", "method": {"name": "harmonic phonons by finite displacements in r²SCAN+U", "program": "The DFT code for the forces and phonopy 4.13 for the interpolation, with our own scripts for the force constants and sums", "known_error": "In our tests of r²SCAN on magnetic insulators, mostly with a U, the highest optical frequency at Γ, without any longitudinal shift, was typically 1% from the measured one and at worst 35% (17 crystals), and the entropy, which lacks the spins' part, up to 22% too low (4)."}, "notes": ["The force constants are from frozen waves at 8 distinct wavevectors, on a superlattice that is at least 9 Å across.", "Its magnetic state has less symmetry than its space group, as has any distortion that comes with it, which can split modes, and where it makes two kinds of one named point, the softer is listed.", "The LO–TO splitting is from Born charges and ε∞ found by perturbation theory with PBEsol+U, on the crystal as relaxed in PBEsol+U, with a U of 3.5 eV on Fe, so the longitudinal modes and the highest frequency are less sure than the rest.", "On a superlattice under 10 Å across the displacements may be off by 5% or more, since it has few of the long waves on which they rest.", "The sums over the modes are given whether or not the crystal survives to each temperature, and leave out anharmonicity, thermal expansion and the spins' part.", "An instability between the calculated wavevectors could be missed, as could a weak one to a uniform strain.", "The Debye temperature is that of a Debye spectrum with the same mean frequency, and can lie far from the usual one, which rests on the sound waves.", "The dispersion's lines are in the reciprocal axes of the conventional cell, and run from Γ up to the wave that doubles the primitive cell. A point with * is interpolated, which is least sure for the lowest branches, and can make a real mode imaginary. At ζ = 0 the longitudinal modes have their shift for that direction. On a superlattice under 10 Å across, a low mode with * can be off by half or more, as one was in our test of HfVGe. The moments make some equivalent directions unlike. Each line is only one of those, and its indices don't say which.", "The values leave out spin–orbit coupling.", "The remaining notes are on the crystal's structure and ground state.", "In our tests on oxides, the gap in r²SCAN with a U missed measured ones by 0.5 eV on average, and was about as often too wide as too narrow.", "r²SCAN+U can choose the wrong magnetic order, or give one to a crystal that really has none."], "structure": {"cell": {"a": 4.722, "c": 9.38}, "sites": [["Fe", "2a", 0, 0, 0], ["Hf", "2a", 0, 0, 0.3309], ["Sb", "2a", 0, 0, 0.6662], ["O", "4c", 0.1892, 0.1892, 0.8293], ["O", "4c", 0.1957, 0.1957, 0.5063], ["O", "4c", 0.2018, 0.2018, 0.1645]], "relaxed_in": "r²SCAN+U (U = 2.5 eV on Fe)", "starting_structure": "a guess, made by putting other elements into another crystal's structure, and relaxing or resizing it with learned potentials"}, "values": {"has_imaginary_modes": false, "highest_frequency_cm-1": 796, "optical_frequencies_at_gamma_cm-1": [79, 79, 129, 132, 132, 132, 174, 174, 194, 227, 229, 230, 235, 249, 255, 255, 273, 273, 286, 286, 290, 300, 311, 311, 330, 377, 389, 405, 415, 415, 426, 426, 483, 484, 484, 520, 527, 527, 538, 555, 571, 571, 616, 616, 628, 642, 652, 694, 694, 771, 796], "frequencies_at_zone_boundary_cm-1": {"Z": [56, 56, 64, 64, 125, 125, 127, 127, 154, 154, 177, 177, 199, 199, 227, 227, 255, 255, 275, 275, 293, 293, 294, 294, 302, 302, 318, 318, 395, 395, 409, 409, 432, 432, 482, 482, 499, 499, 526, 526, 541, 541, 573, 573, 615, 615, 632, 632, 666, 666, 696, 696, 787, 787], "A": [65, 65, 86, 86, 118, 118, 143, 150, 186, 186, 201, 203, 216, 216, 223, 223, 248, 248, 253, 256, 264, 277, 293, 301, 320, 321, 330, 330, 366, 366, 412, 417, 417, 437, 459, 460, 460, 485, 490, 505, 505, 533, 533, 548, 577, 577, 612, 612, 677, 683, 744, 745, 780, 781], "M": [66, 66, 81, 81, 107, 107, 134, 134, 163, 163, 215, 215, 228, 228, 243, 243, 255, 255, 263, 263, 270, 270, 298, 298, 307, 307, 316, 316, 370, 370, 414, 414, 420, 420, 456, 456, 472, 472, 508, 508, 527, 527, 535, 535, 572, 572, 614, 614, 680, 680, 742, 742, 782, 782], "X": [96, 96, 111, 111, 133, 133, 154, 154, 159, 159, 173, 173, 209, 209, 228, 228, 254, 254, 272, 272, 280, 280, 290, 290, 309, 310, 339, 339, 374, 374, 397, 398, 433, 433, 454, 454, 475, 475, 512, 512, 531, 531, 586, 586, 621, 621, 645, 645, 668, 668, 728, 728, 773, 773], "R": [102, 102, 111, 111, 137, 137, 149, 149, 159, 159, 190, 190, 207, 207, 224, 224, 249, 249, 262, 262, 273, 273, 284, 284, 324, 324, 342, 342, 365, 365, 398, 398, 431, 431, 454, 454, 485, 485, 514, 514, 529, 529, 583, 583, 623, 623, 647, 647, 659, 659, 746, 746, 760, 760]}, "dispersion_cm-1": {"(ζ, 0, 0)": {"ζ = 0": [0, 0, 0, 79, 80, 129, 132, 132, 132, 174, 183, 194, 227, 230, 235, 239, 249, 255, 260, 273, 285, 285, 290, 300, 303, 311, 330, 364, 377, 389, 405, 415, 418, 426, 426, 483, 484, 520, 523, 527, 530, 538, 555, 571, 588, 616, 628, 642, 652, 693, 694, 737, 771, 796], "ζ = 1/4*": [61, 81, 92, 96, 106, 115, 140, 141, 154, 164, 172, 195, 198, 219, 240, 242, 246, 262, 273, 275, 282, 283, 289, 293, 311, 313, 316, 364, 367, 387, 393, 412, 428, 429, 435, 470, 484, 487, 513, 515, 537, 547, 571, 576, 603, 614, 623, 642, 681, 687, 691, 750, 761, 789], "ζ = 1/2": [96, 96, 111, 111, 133, 133, 154, 154, 159, 159, 173, 173, 209, 209, 228, 228, 254, 254, 272, 272, 280, 280, 290, 290, 309, 310, 339, 339, 374, 374, 397, 398, 433, 433, 454, 454, 475, 475, 512, 512, 531, 531, 586, 586, 621, 621, 645, 645, 668, 668, 728, 728, 773, 773]}, "(ζ, ζ, 0)": {"ζ = 0": [0, 0, 0, 79, 80, 129, 132, 132, 132, 174, 183, 194, 227, 230, 235, 239, 249, 255, 260, 273, 285, 285, 290, 300, 303, 311, 330, 364, 377, 389, 405, 415, 418, 426, 426, 483, 484, 520, 523, 527, 530, 538, 555, 571, 588, 616, 628, 642, 652, 693, 694, 737, 771, 796], "ζ = 1/4*": [61, 78, 80, 109, 116, 130, 132, 152, 166, 170, 179, 186, 211, 212, 236, 239, 244, 260, 269, 277, 279, 286, 293, 301, 301, 307, 321, 349, 363, 386, 389, 416, 422, 435, 444, 459, 474, 497, 501, 516, 529, 534, 558, 576, 599, 614, 617, 646, 655, 690, 714, 747, 763, 794], "ζ = 1/2": [66, 66, 81, 81, 107, 107, 134, 134, 163, 163, 215, 215, 228, 228, 243, 243, 255, 255, 263, 263, 270, 270, 298, 298, 307, 307, 316, 316, 370, 370, 414, 414, 420, 420, 456, 456, 472, 472, 508, 508, 527, 527, 535, 535, 572, 572, 614, 614, 680, 680, 742, 742, 782, 782]}, "(0, 0, ζ)": {"ζ = 0": [0, 0, 0, 79, 79, 129, 132, 132, 132, 174, 174, 194, 227, 229, 230, 244, 249, 255, 255, 273, 273, 285, 286, 290, 311, 311, 317, 330, 377, 405, 415, 415, 426, 426, 483, 484, 484, 516, 527, 527, 538, 542, 571, 571, 616, 616, 628, 642, 652, 661, 694, 694, 775, 796], "ζ = 1/4*": [33, 33, 68, 75, 75, 128, 128, 136, 142, 176, 176, 179, 204, 228, 228, 228, 255, 255, 265, 275, 275, 288, 288, 304, 308, 308, 318, 319, 384, 403, 411, 411, 430, 430, 483, 483, 488, 511, 526, 526, 539, 542, 572, 572, 616, 616, 630, 637, 660, 665, 694, 696, 779, 794], "ζ = 1/2": [56, 56, 64, 64, 125, 125, 127, 127, 154, 154, 177, 177, 199, 199, 227, 227, 255, 255, 275, 275, 293, 293, 294, 294, 302, 302, 318, 318, 395, 395, 409, 409, 432, 432, 482, 482, 499, 499, 526, 526, 541, 541, 573, 573, 615, 615, 632, 632, 666, 666, 696, 696, 787, 787]}}, "density_of_states": {"bin_width_cm-1": 40, "percent_of_modes": [0, 2, 6, 7, 7, 6, 10, 9, 4, 5, 5, 6, 6, 4, 4, 5, 3, 2, 3, 3]}, "mean_frequency_cm-1": 376, "mean_frequency_by_element_cm-1": {"Fe": 241, "Hf": 153, "Sb": 241, "O": 458}, "debye_temperature_of_the_mean_frequency_K": 721, "widest_gap_cm-1": 0, "zero_point_energy_meV_per_atom": 69.9, "vibrational_free_energy_meV_per_atom": {"50 K": 70, "100 K": 69, "200 K": 61, "298 K": 46, "600 K": -36, "1000 K": -199}, "vibrational_entropy_J_per_K_mol_atoms": {"50 K": 0.9, "100 K": 4.0, "200 K": 11.3, "298 K": 18.0, "600 K": 32.8, "1000 K": 44.9}, "isochoric_heat_capacity_J_per_K_mol_atoms": {"50 K": 2.3, "100 K": 7.0, "200 K": 14.5, "298 K": 18.7, "600 K": 23.0, "1000 K": 24.2}, "isochoric_specific_heat_at_298_K_J_per_g_K": 0.371, "mean_on_site_force_constant_N_per_m": {"Fe": 221, "Hf": 348, "Sb": 559, "O": 227}, "rms_displacement_along_one_axis_at_298_K_Å": {"Fe": 0.064, "Hf": 0.06, "Sb": 0.052, "O": 0.073}, "rms_displacement_along_one_axis_at_0_K_Å": {"Fe": 0.039, "Hf": 0.028, "Sb": 0.028, "O": 0.053}, "rms_displacement_by_axis_at_298_K_Å": {"Fe": {"c": 0.056, "perpendicular to c": 0.068}, "Hf": {"c": 0.052, "perpendicular to c": 0.063}, "Sb": {"c": 0.048, "perpendicular to c": 0.053}, "O": {"c": 0.066, "perpendicular to c": 0.077}}}, "ground_state": {"method": "r²SCAN+U", "program": "dft", "energy_above_hull_meV_per_atom": 25, "magnetic_order": "antiferromagnetic"}, "notes_on_the_results": {"notes": ["The optical frequencies at Γ are without the shift of the longitudinal modes, which takes none above the highest.", "The zone's boundary is listed only where a wave doubles the cell. The softest mode there has 59% of its kinetic energy on Hf, 21% on Sb and 12% on O, and moves the atoms mostly perpendicular to c. Hf moves furthest.", "The spectrum has no gap wider than 6 cm⁻¹.", "The forces are those of its calculated antiferromagnetic order at 0 K."]}, "run_times": {"this_property": ["r²SCAN+U single point, 244 runs (spin-polarised): from 21 s (36 atoms, 64 k-points) to 2.7 min (72 atoms, 32 k-points) on 16 vCPUs (AMD EPYC), summing to 4.9 h.", "PBEsol+U single point (36 atoms, 24 k-points, spin-polarised): 21 s on 4 vCPUs (AMD EPYC).", "PBEsol+U single point (36 atoms, 90 k-points, spin-polarised): 51 s on 16 vCPUs (AMD EPYC).", "PBEsol+U relaxation (36 atoms, 24 k-points, spin-polarised, 5 steps): 25 s on 16 vCPUs (AMD EPYC).", "PBEsol+U single point with band energies, 2 runs (36 atoms, 90 k-points, spin-polarised): 63 s (bands at 19 k-points) and 94 s (bands at 75 k-points) on 16 vCPUs (AMD EPYC).", "PBEsol+U DFPT permittivity and Born charges with their ground state (36 atoms, 32 k-points, further k-points of its own for the field's response, spin-polarised): 3.1 min on 16 vCPUs (AMD EPYC).", "phonopy, phonon spectrum and thermal properties from given force constants (18 atoms): 5 s on 4 vCPUs (AMD EPYC).", "phonopy, phonon density of states from given force constants (18 atoms): 3 s on 4 vCPUs (AMD EPYC).", "phonopy, phonon dispersion from given force constants (18 atoms): 2 s on 4 vCPUs (AMD EPYC).", "Together these used 80 vCPU-hours."]}}